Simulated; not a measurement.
{"formula": "K3BiOs2O9", "space_group": "P-3m1", "property": "relaxed structure and formation energy", "method": {"name": "r²SCAN", "program": "dft", "known_error": "On oxides and halides in our tests, it missed measured formation enthalpies by 0.07 eV per atom and volumes by 1% on average. Its competing phases and elements may have used any of our builds. Put on one zero, their energies agreed within 0.13 meV per atom in nine of ten, but about one magnetic run in fifty ended in another state."}, "notes": ["A learned potential took the relaxation's first steps, and DFT finished it. No distortion of lower symmetry was looked for, except any that an order of spins or orbitals brings, so the crystal may be unstable against one.", "The values with spin–orbit coupling rest on a further run, with no atom moved and the spins started along c. All the others leave it out. In our tests on four compounds of Pb, formation energies lay 0.12 eV per atom below measured enthalpies on average without the coupling, and 0.03 below with it.", "The hull is built from a list of measured and predicted phases of these elements, in the same method. Most of those were relaxed by a learned potential and then loosely by DFT, which in a few left the potential's cell as it was.", "In our tests the cohesive energies of 22 transition metals missed by 0.4 eV per atom on average, and a compound carries its elements' errors in proportion.", "Without spin–orbit coupling, which lowers free atoms of Tl, Pb, Bi and Po, the cohesive energy is too high.", "The states at the Fermi level are averaged over about 0.1 eV.", "A label such as K1 counts that element's sites, in the structure's order.", "The formation energy is relative to bcc K, rhombohedral Bi, hcp Os and O₂ molecules.", "Our list of phases has no other structure of this formula, so none was compared.", "Without a U, r²SCAN can turn an insulating oxide or halide with moments into a metal.", "The magnetic orders were compared without spin–orbit coupling, which is strong on Os, and can change which is lowest.", "r²SCAN can give a metal moments that are too large, or that the real one lacks, and can choose the wrong order."], "values": {"formation_energy_eV_per_atom": -1.419, "energy_above_hull_meV_per_atom": 57, "cohesive_energy_eV_per_atom": 4.53, "band_gap_eV": 0.0, "states_at_fermi_level_per_eV_per_atom": 0.34, "unenhanced_sommerfeld_coefficient_mJ_per_K2_per_mol_of_atoms": 0.8, "density_g_per_cm3": 6.94, "volume_Å3_per_atom": 13.56, "magnetic_order": "antiferromagnetic", "kind_of_order_is_decided_in_this_method": true, "net_moment_μB_per_formula_unit": 0.0, "formation_energy_with_spin_orbit_eV_per_atom": -1.39, "band_gap_with_spin_orbit_eV": 0.0, "states_at_fermi_level_with_spin_orbit_per_eV_per_atom": 0.28, "dimensions_of_bonding": 3, "is_polar": false, "nearest_neighbours_Å": {"Os–O": 1.87, "Bi–O": 2.29, "K–O": 2.8}, "neighbours": {"K1": "12 O (6 at 2.80 and 6 at 2.86 Å) [KO₁₂ cuboctahedron]", "K2": "12 O (6 at 2.87, 3 at 2.91 and 3 at 3.03 Å) [KO₁₂ cuboctahedron]", "Bi": "6 O at 2.29 Å [BiO₆ octahedron, angles 85 to 95°]", "Os": "6 O (3 at 1.87 and 3 at 1.96 Å) [OsO₆ octahedron]", "O1": "2 Os at 1.96 Å (180° apart) and 4 K (2 at 2.86 and 2 at 2.91 Å)", "O2": "1 Os at 1.87 Å, 1 Bi at 2.29 Å (Os–O–Bi 177°) and 4 K (1 at 2.80, 2 at 2.87 and 1 at 3.03 Å)"}, "shortest_distances_of_other_pairs_Å": {"K–Os": 3.46, "K–Bi": 3.51, "Os–Os": 3.93}, "lowest_mixture_of_other_formulas": [{"formula": "K2OsO4", "space_group": "Amm2", "share_of_atoms": 0.467, "formation_energy_eV_per_atom": -1.574, "structure_is_from": "our own calculations"}, {"formula": "KOsO4", "space_group": "I4_1/a", "share_of_atoms": 0.2, "formation_energy_eV_per_atom": -1.404, "structure_is_by_analogy": true}, {"formula": "Bi2O3", "space_group": "P2_1/c", "share_of_atoms": 0.167, "formation_energy_eV_per_atom": -1.284, "structure_is_from": "the Materials Project"}, {"formula": "KOsO3", "space_group": "Pn-3", "share_of_atoms": 0.167, "formation_energy_eV_per_atom": -1.479, "structure_is_from": "Alexandria"}], "energy_above_that_mixture_meV_per_atom": 57}, "structure": {"cell": {"a": 5.722, "c": 7.176}, "sites": [["K", "1a", 0, 0, 0], ["K", "2d", "1/3", "2/3", 0.3337], ["Bi", "1b", 0, 0, 0.5], ["Os", "2d", "1/3", "2/3", 0.852], ["O", "3e", 0.5, 0, 0], ["O", "6i", 0.1803, 0.8197, 0.6991]], "relaxed_in": "r²SCAN", "before_relaxation": {"source": "a calculated one from the Alexandria database", "space_group": "P-3m1", "cell": {"a": 5.791, "c": 7.249}, "sites": [["K", "1a", 0, 0, 0], ["K", "2d", "1/3", "2/3", 0.3367], ["Bi", "1b", 0, 0, 0.5], ["Os", "2d", "1/3", "2/3", 0.8529], ["O", "3e", 0.5, 0, 0], ["O", "6i", 0.1803, 0.8197, 0.6983]]}}, "notes_on_the_results": {"notes": ["Through its 6 O, Bi shares corners with 6 Os. Through its 6 O, Os shares corners with 3 Bi and 3 Os (Os–O–Os 180°). That count leaves out K."]}, "run_times": {"relaxation_and_ground_state": ["The learned potential PET-MAD, first guess at the structure, which DFT may not use (15 atoms): 9 s on 4 vCPUs (AMD EPYC).", "r²SCAN single point, 7 runs: from 8 s (15 atoms, 100 k-points, light settings) to 35 s (30 atoms, 36 k-points, spin-polarised, light settings) on 4 vCPUs (Intel Xeon), summing to 2.2 min.", "r²SCAN single point, 11 runs: from 7 s (30 atoms, 50 k-points, spin-polarised, light settings) to 44 s (30 atoms, 72 k-points, spin-polarised, light settings) on 16 vCPUs (Intel Xeon), summing to 3.5 min.", "r²SCAN relaxation, 5 runs (spin-polarised, 5 steps): from 9 s (15 atoms, 243 k-points) to 60 s (30 atoms, 144 k-points) on 16 vCPUs, summing to 2.3 min.", "r²SCAN single point with band energies (30 atoms, 243 k-points, bands at 69 k-points, spin-polarised): 84 s on 16 vCPUs (Intel Xeon).", "r²SCAN single point with density of states (30 atoms, 50 k-points, 400-point k-mesh for the density of states, spin-polarised): 29 s on 16 vCPUs (Intel Xeon).", "r²SCAN+SOC single point with density of states (30 atoms, 50 k-points, 400-point k-mesh for the density of states): 86 s on 16 vCPUs (Intel Xeon).", "Together these used 2.6 vCPU-hours."]}}